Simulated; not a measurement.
{"fragment": "CO2", "formula": "CO2", "face": "Al₃Ti(110)", "about": "Part of a network of reactions for the thermal atomic layer deposition of Al3Ti on itself. The slab was cut from the crystal at rev-vdW-DF2's lattice (a = 3.833, c = 8.610 Å), and is 8.1 Å thick, with its lowest 57% of atoms held and Al outermost. In rev-vdW-DF2 it had the lowest surface energy of 23 endings of 9 low-index faces that aren't polar, each in its smallest cell, at chemical potentials midway between those of the film's equilibria with its two neighbouring solids. In rev-vdW-DF2's tests of this slab with Cl, CO and an adatom, a finer k-mesh than the energies' moved an energy of adsorption by up to 0.03 eV (1.9%), a wider cell (where the site was the same) by 0.007 eV (0.5%), and more held layers by 0.07 eV (4.5%), where the percentages are of those energies' mean size.", "method": "Plane-wave PAW DFT. rev-vdW-DF2 made the structures and vibrations, from starts that learned potentials proposed, and r²SCAN+rVV10, optB88-vdW and RPBE are single points on those structures. optB88-vdW is close kin to rev-vdW-DF2, so their agreement shows little, and RPBE has no dispersion, so it binds large fragments too weakly. A star marks what is adsorbed. Each fragment is alone in its cell on a clean face, where a film that grows is crowded and rough. Energies are electronic, with no zero-point energy unless they say so. The slab is Al66Ti18, with its lowest 48 atoms held, in a cell of 1.40 nm² by 25 Å, with a dipole correction. Its k-mesh is 2×2 shifted for structures and 3×3 shifted for energies, which are extrapolated from a Gaussian smearing of 0.2 eV. Each energy had a search for lower electronic states. rev-vdW-DF2's also tested for a magnet, and the other methods have spin only where it found one. Free molecules and solids were relaxed in rev-vdW-DF2 too, in cells and meshes of their own, and each method has one cutoff for them and the slab. Atoms count as bonded within 1.22 times the sum of their covalent radii plus 0.1 Å, and hollows of different stacking aren't told apart. Wavenumbers are with the slab held still, so by the reduced mass the stretch of a bond to one of its atoms is too low, by up to about half where that atom is much the lighter.", "search": "The learned potential PET-MAD relaxed 112 starts, which were made by docking it at random sites. It then tried 64 changes to the lowest. Another learned potential relaxed 144 more starts. DFT relaxed 5 of the proposed structures.", "known_errors": ["Against 9 binding energies of H, O and small molecules on Ru, Rh and Ir, derived from measurements, the mean absolute error was 0.33 eV (29% of the mean size) in rev-vdW-DF2, 0.49 (43%) in r²SCAN+rVV10, 0.33 (29%) in optB88-vdW and 0.29 (25%) in RPBE. In rev-vdW-DF2, all of them were too strong. RPBE's error is mostly that of NH₃ and two alkanes, which it binds too weakly or not at all. In rev-vdW-DF2, 7 differences between them of over 0.2 eV (0.61 on average) were 25% off, and 100% had the right sign. So rev-vdW-DF2 missed our pass mark (0.2 eV and 25%, with differences under 50% off and 85% right in sign). Trends between faces are barely tested. No measured case had a halogen, a precursor or a large ligand, or was on Mo or a compound.", "A random 75 early fragments were searched again, about three times as hard and from another seed. In rev-vdW-DF2 that found a state over 0.1 eV lower (3% of a mean formation energy) in 6 of them, by at most 0.8 eV. The larger ones among them had had about 50 to 65 starts on PET-MAD, where later ones have 112."], "first_starts_that_became_something_else_on_PET-MAD": {"CO* + O*": 43}, "adsorption_energy_eV": {"reaction": "CO2(g) → CO2*", "rev-vdW-DF2": -0.83, "r²SCAN+rVV10": -0.85, "optB88-vdW": -0.89, "RPBE": 0.0, "range": "0.89 eV, 139% of their mean size (0.06 eV without RPBE)", "signs": "too near zero to tell"}, "formation_energy_eV": {"reaction": "2 H2O(g) + CH4(g) → CO2* + 4 H2(g)", "rev-vdW-DF2": 1.16, "r²SCAN+rVV10": 1.47, "optB88-vdW": 0.98, "RPBE": 2.02, "range": "1.04 eV, 74% of their mean size (0.49 eV without RPBE)", "signs": "agree"}, "desorption": {"about": "Whole, by detailed balance with an ideal gas, assuming that every collision sticks with no barrier, on 15 sites a nm². It may react sooner. The adsorbate's atoms vibrate harmonically on a rigid slab, with imaginary modes and those under 50 cm⁻¹ raised to that, which understates the entropy of what is loosely bound.", "°C": [200, 300, 400], "rev-vdW-DF2_zero_point_change_on_adsorbing_eV": -0.01, "free_energy_of_adsorption_at_10_Pa_eV": {"rev-vdW-DF2": [0.33, 0.58, 0.82], "r²SCAN+rVV10": [0.31, 0.55, 0.79], "optB88-vdW": [0.27, 0.51, 0.76]}, "log10_rate_constant_per_s": {"rev-vdW-DF2": [7.6, 9.1, 10.1], "r²SCAN+rVV10": [7.4, 8.9, 10.0], "optB88-vdW": [6.9, 8.6, 9.7], "range": [0.7, 0.5, 0.4]}, "unbound_at_this_structure_or_too_weakly_bound_for_a_rate_in": ["RPBE"]}, "in_rev-vdW-DF2": {"bonded": "O to 1 Al (×2); C to 2 Al and 1 Ti", "bonds_to_the_slab_Å": {"O1–Al(s)": [1.85], "C2–Ti(s)": [2.3], "C2–Al(s)": [2.44, 2.44], "O3–Al(s)": [1.85]}, "own_bonds_Å": {"O1–C2": 1.32, "C2–O3": 1.32}, "bader_charge_e": -1.76, "bader_charges_e": {"O1": -1.32, "C2": 0.88, "O3": -1.32}, "work_function_eV": {"clean": 4.3, "with_it": 4.61}, "d_band_centre_of_the_bonded_atoms_when_clean_eV": 1.23, "largest_move_of_a_slab_atom_Å": 0.17, "wavenumbers_cm-1": "116 139 207 306 426 477 769 1095 1209", "poses_and_their_eV_above_it_on_the_structures_mesh": [["O to 1 Al (×2); C to 2 Al and 1 Ti", 0.0], ["O to 2 Al; C to 2 Al and 1 Ti; O to 1 Al", 0.0], ["O to 1 Al (×2); C to 2 Al and 1 Ti", 0.15], ["C to 1 Al; O to 1 Al", 0.37], ["C to 1 Al; O to 1 Al and 1 Ti", 0.39]], "structure_Å": "O1 0.00 0.00 1.57; C2 0.30 -1.11 0.92; O3 0.00 -2.21 1.57; Al(s) -0.18 1.15 0.13; Ti(s) 1.16 -1.10 -1.21; Al(s) -0.18 -3.37 0.13"}, "run_times": ["a search for a fragment's poses with the learned potential PET-MAD (87 atoms): 416 s on 16 vCPUs (AMD EPYC).", "relaxations with a learned potential, and not DFT (87 atoms): 16 s on one shared H100.", "rev-vdW-DF2 relaxation of a slab, 6 runs (84 to 87 atoms): 22 to 158 s each on 16 vCPUs (AMD EPYC, Intel Xeon).", "rev-vdW-DF2 single point on a slab, with a search for lower electronic states, 4 runs (84 to 87 atoms): 16 to 476 s each on 16 vCPUs (AMD EPYC, Intel Xeon).", "r²SCAN+rVV10 single point on a slab, with a search for lower electronic states, 2 runs (84 to 87 atoms): 87 to 163 s each on 16 vCPUs (AMD EPYC).", "optB88-vdW single point on a slab, with a search for lower electronic states, 2 runs (84 to 87 atoms): 23 to 32 s each on 16 vCPUs (AMD EPYC).", "RPBE single point on a slab, with a search for lower electronic states, 2 runs (84 to 87 atoms): 21 to 25 s each on 16 vCPUs (AMD EPYC).", "rev-vdW-DF2 force constants of an adsorbate by finite differences in the DFT code (87 atoms): 214 s on 16 vCPUs (AMD EPYC)."]}